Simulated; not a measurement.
{"formula": "Mg2Ni2Sn", "space_group": "Immm", "property": "band gap", "method": {"name": "HSE06, without phonons or spin–orbit coupling", "program": "dft", "known_error": "In our tests HSE06 closed several narrow gaps, of up to 0.3 eV, and an optical one of 0.75 eV. A zero can also be false where the real crystal has a lower symmetry."}, "structure": {"cell": {"a": 4.129, "b": 5.207, "c": 7.695}, "sites": [["Mg", "4i", 0, 0, 0.3045], ["Ni", "4g", 0, 0.2726, 0], ["Sn", "2b", 0, 0.5, 0.5]], "relaxed_in": "r²SCAN", "starting_structure": "a calculated one from the Alexandria database"}, "values": {"band_gap_eV": 0.0, "band_gap_with_spin_orbit_eV": null}, "ground_state": {"method": "r²SCAN", "program": "dft", "energy_above_hull_meV_per_atom": 53, "band_gap_eV": 0.0, "band_gap_with_spin_orbit_eV": 0.0, "magnetic_order": "none"}, "notes_on_the_results": {"notes": ["HSE06 with spin–orbit coupling wasn't run, since so plain a metal would have no gap with it either."]}, "run_times": {"this_property": ["HSE06 single point with band energies (5 atoms, 256 k-points, bands at 8 k-points): 18 s on 16 vCPUs (AMD EPYC)."]}}